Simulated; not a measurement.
{"formula": "Zr3PdS", "space_group": "Cmcm", "property": "orbital make-up of the electronic states", "method": {"name": "r²SCAN, with Löwdin's projections of the states", "program": "our DFT code", "known_error": "In our tests on 61 crystals, our DFT code and VASP agreed within 0.05 eV on a centre and 1 point on a share nine times in ten, but another choice of orbitals often changes a share by 10 to 60% of itself, and typically moves a centre by 0.1 eV, or by 0.3 for an early metal's d and 0.7 for a metal's p."}, "notes": ["Our DFT code projects the states on free atoms' orbitals, made orthogonal by Löwdin's method, and our own script averages over energy, so counts and shares are approximate.", "A shell's centre is the mean energy of the middle 80% of its filled states, over all its element's atoms, and its marks are the means around their 10% and 90% points. Its count includes its share of the bonds, so a formally empty shell has one too.", "Energies are from the Fermi level, and states are counted down to −12 eV, or −17 for Zr 4d and S 3p. A shell may have gaps between its marks, so its centre is a mean and needn't be a level. Weight in a distant band can pull a mark far out, and the centre too.", "Densities of states are of both spins, and are converged to about 5%, except beside narrow peaks and in dips. Those at the Fermi level are averaged over about 0.1 eV, so beside a steep edge they take in its tail.", "The rest of the states lies in shells that aren't named, such as most elements' outer s, or in no orbital, as between the atoms. Most metals' empty p shells aren't projected on, so their neighbours' counts and shares take in part of that weight."], "values": {"filled_shells": {"Zr 4d": {"electrons_per_atom": 3.1, "centre_eV": -2.33, "lower_mark_eV": -6.4, "upper_mark_eV": -0.4}, "Pd 4d": {"electrons_per_atom": 9.1, "centre_eV": -3.98, "lower_mark_eV": -4.4, "upper_mark_eV": -3.1}, "S 3p": {"electrons_per_atom": 4.4, "centre_eV": -6.13, "lower_mark_eV": -6.9, "upper_mark_eV": -4.2}}, "states_at_the_fermi_level_per_eV_per_atom": 0.72, "mean_states_per_eV_per_atom_in_ranges_from_the_fermi_level": {"−1.5 to 0 eV": 0.74, "−0.3 to 0 eV": 0.56, "0 to 0.3 eV": 0.94, "0 to 1.5 eV": 0.8}, "shares_at_the_fermi_level_percent": {"Zr 4d": 80, "Pd 4d": 7, "S 3p": 1, "the rest": 11}, "states_at_the_fermi_level_per_eV_per_atom_of_its_element": {"Zr 4d": 0.97, "Pd 4d": 0.27, "S 3p": 0.054}}, "structure": {"cell": {"a": 3.588, "b": 11.621, "c": 9.476}, "sites": [["Zr", "4c", 0, 0.0689, 0.25], ["Zr", "8f", 0, 0.3551, 0.066], ["Pd", "4c", 0, 0.7488, 0.25], ["S", "4a", 0, 0, 0]], "relaxed_in": "r²SCAN", "starting_structure": "a calculated one from the Open Quantum Materials Database"}, "ground_state": {"method": "r²SCAN", "program": "our DFT code", "energy_above_hull_meV_per_atom": 12, "magnetic_order": "none"}, "notes_on_the_results": {"notes": ["Within 1.5 eV of the Fermi level the density of states, per eV and atom and averaged over about 0.1 eV, is highest (1.34) at −1.20 eV. It stays above half of that from −1.93 to −0.73 eV, which reaches beyond those 1.5 eV. Within 1.5 eV of the Fermi level it is lowest (0.43) at −0.35 eV."]}, "run_times": {"this_property": ["Our DFT code, r²SCAN single point with density of states (10 atoms, 400 k-points, 2,527-point k-mesh for the density of states): 34 s on 16 vCPUs (AMD EPYC)."]}}